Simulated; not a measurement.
{"formula": "NbSe2", "space_group": "P6_3/mmc", "property": "electric field gradients and quadrupole couplings", "method": {"name": "r²SCAN+rVV10", "program": "dft", "known_error": "In our tests on 74 crystals, none a known magnet or with a U, 83 quadrupole couplings lay typically 10% from the measured ones, but small ones can be far off, and in four salts with nearly degenerate d orbitals Fe's Mössbauer splittings were mostly 1.6 to 3 times too large."}, "notes": ["The gradients are for atoms at rest. Vzz is the tensor's principal value of largest size. A coupling is the size of eQVzz/h, for the isotope's tabulated quadrupole moment Q (Stone, IAEA, INDC(NDS)-0833, 2021). A site's number counts its element's sites in the structure's order.", "The remaining notes are on the crystal's structure and ground state.", "r²SCAN+rVV10 can give a metal moments that are too large, or that the real one lacks, and can choose the wrong order."], "caution": "Some of these results are doubtful; see the notes after them.", "structure": {"cell": {"a": 3.481, "c": 25.187}, "sites": [["Nb", "2a", 0, 0, 0], ["Nb", "2b", 0, 0, 0.25], ["Se", "4f", "1/3", "2/3", 0.0655], ["Se", "4f", "1/3", "2/3", 0.6842]], "relaxed_in": "r²SCAN+rVV10", "starting_structure": "a calculated one from the Materials Project"}, "values": {"sites": {"Nb1": {"Vzz_1e21_V_per_m2": -7.51, "asymmetry": 0.01, "Vzz_axis": "along c", "isotope": "93Nb", "quadrupole_coupling_size_MHz": 58.1, "highest_NQR_line_MHz": 9.69}, "Nb2": {"Vzz_1e21_V_per_m2": -7.05, "asymmetry": 0.04, "Vzz_axis": "along c", "isotope": "93Nb", "quadrupole_coupling_size_MHz": 54.5, "highest_NQR_line_MHz": 9.08}, "Se1": {"Vzz_1e21_V_per_m2": -3.59, "asymmetry": 0.0}, "Se2": {"Vzz_1e21_V_per_m2": -5.74, "asymmetry": 0.05}}}, "ground_state": {"method": "r²SCAN+rVV10", "program": "dft", "energy_above_hull_meV_per_atom": 21, "magnetic_order": "antiferromagnetic"}, "notes_on_the_results": {"notes": ["By Löwdin's projections, Nb1's d orbitals hold 4.09 electrons, and dxy + dx²−y² − (dxz + dyz)/2 − dz² is −0.13, with z along the axis of Vzz; Nb2's d orbitals hold 4.09 electrons, and dxy + dx²−y² − (dxz + dyz)/2 − dz² is −0.02, with z along the axis of Vzz. These counts move charge from anions to cations, so they compare only between sites with like neighbours, and to about 0.03 electron. A positive imbalance makes Vzz more positive, but uneven p orbitals, which aren't counted, often outweigh it.", "At Se1 and Se2, a coarser mesh of k-points may change the gradient by up to a quarter, or by 0.04 × 10²¹ V/m² where it is small.", "The gradients are those of the magnetic state, whose order, uneven filling of the orbitals or slight distortion can give a site a gradient or an asymmetry that the structure's symmetry forbids. Where it makes a site's atoms differ, the largest is given. Vzz runs from −5.74 to −4.73 at Se2. An NQR line leaves out the hyperfine field of that order, which would split it.", "The remaining notes are on the crystal's structure and ground state.", "The crystal lies 21 meV per atom above another structure of this formula, a measured one (COD 1539310) in space group P6_3/mmc too but with its atoms arranged differently.", "In its magnetic order, a distortion shifts atoms by up to 0.01 Å, which is averaged out in the structure that is given."]}, "run_times": {"this_property": ["r²SCAN+rVV10 single point with electric field gradients, 2 runs (48 atoms, spin-polarised): 3.9 min (54 k-points) and 9.1 min (120 k-points) on 16 vCPUs (AMD EPYC).", "r²SCAN+rVV10 single point (48 atoms, 96 k-points, spin-polarised): 12 min on 16 vCPUs (AMD EPYC).", "Together these used 6.8 vCPU-hours."]}}